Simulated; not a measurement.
{"formula": "La3Fe", "space_group": "P-1", "property": "electric field gradients and quadrupole couplings", "method": {"name": "r²SCAN", "program": "dft", "known_error": "In our tests on 74 crystals, 83 quadrupole couplings of various elements lay typically 10% from the measured ones, and within 25% four times in five, though small ones can be far off."}, "notes": ["The gradients are for atoms at rest. Vzz is the tensor's principal value of largest size. A coupling is the size of eQVzz/h, for the isotope's tabulated quadrupole moment Q (Stone, IAEA, INDC(NDS)-0833, 2021). A site's number counts its element's sites in the structure's order.", "The remaining notes are on the crystal's structure and ground state.", "r²SCAN puts the magnetic metals Cr, Fe and Co too low in energy beside many of their compounds, so one that has been made can seem unstable, most of all where that element is among its competing phases."], "caution": "Some of these results are doubtful; see the notes after them.", "values": {"sites": {"La1": {"Vzz_1e21_V_per_m2": 19.9, "asymmetry": 0.24, "Vzz_axis": "towards a neighbouring Fe", "isotope": "139La", "quadrupole_coupling_size_MHz": 98.9, "highest_NQR_line_MHz": 21.1}, "La2": {"Vzz_1e21_V_per_m2": 18.6, "asymmetry": 0.65, "Vzz_axis": "towards a neighbouring Fe", "isotope": "139La", "quadrupole_coupling_size_MHz": 92.5, "highest_NQR_line_MHz": 18.9}, "La3": {"Vzz_1e21_V_per_m2": 9.77, "asymmetry": 0.79, "Vzz_axis": "at 83° to its shortest bond (to Fe)", "isotope": "139La", "quadrupole_coupling_size_MHz": 48.6, "highest_NQR_line_MHz": 9.74}, "Fe": {"Vzz_1e21_V_per_m2": -10.5, "asymmetry": 0.4}}}, "structure": {"cell": {"a": 3.918, "b": 6.751, "c": 9.774, "alpha": 89.93, "beta": 97.12, "gamma": 105.41}, "sites": [["La", "2i", 0.2732, 0.2012, 0.3995], ["La", "2i", 0.0642, 0.7122, 0.2488], ["La", "2i", 0.5793, 0.8019, 0.9397], ["Fe", "2i", 0.1935, 0.0352, 0.7204]], "relaxed_in": "r²SCAN", "starting_structure": "a calculated one from the Alexandria database"}, "ground_state": {"method": "r²SCAN", "program": "dft", "energy_above_hull_meV_per_atom": 185, "magnetic_order": "none"}, "notes_on_the_results": {"notes": ["At Fe, a coarser mesh of k-points may change the gradient by up to a quarter, or by 0.04 × 10²¹ V/m² where it is small.", "The remaining notes are on the crystal's structure and ground state.", "The crystal's relaxation moved far from the starting structure.", "Another structure of this formula, one built by analogy with a form of La₃Ni, in space group Pnma, lies 36 meV per atom below the crystal."]}, "run_times": {"this_property": ["r²SCAN single point with electric field gradients, 2 runs (8 atoms): 75 s (840 k-points) and 2.2 min (1,764 k-points) on 16 vCPUs (Intel Xeon)."]}}